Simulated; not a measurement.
{"formula": "CaNi4Cu8", "space_group": "I4/mmm", "property": "optical response and colour of a metal", "method": {"name": "r²SCAN", "program": "dft", "known_error": "In our tests on 21 metals, its reflectance near 633 nm missed the measured one by 4 percentage points in the median, but by 19 to 28 in copper, TiN and AuAl₂, and in an earlier test by 38 in VN."}, "notes": ["The spectrum is that of independent particles, without local fields or spin–orbit coupling. The free electrons' damping isn't calculated, but taken as 0.1 eV. The transitions between bands are smeared by 0.1 eV, and their lifetimes, which would smooth peaks and dips, are left out.", "A reflectance is a flat surface's at normal incidence, and the colour is that of its mirror reflection in daylight. They and ε are means over polarisations. The film is free-standing and has that mean ε, and the sunlight is AM1.5G. The sphere is far smaller than the wavelength, and a value for a range is a mean over photon energy.", "r²SCAN puts the filled d bands of Cu too high, so any transitions from them begin too low, in a true metal by some tenths of an eV.", "The lowest plasmon is taken as the first energy at which ε₁ rises through zero with an ε₂ under 2, or under 5 if that zero is sharp. The strongest peak of energy loss can lie far higher. Over 8 eV ε₁ often grazes zero, so the plasmon can be many eV wide, and another zero could have counted. Its energy hasn't been tested against measurement."], "structure": {"cell": {"a": 8.296, "c": 4.722}, "sites": [["Ca", "2a", 0, 0, 0], ["Ni", "8f", 0.25, 0.25, 0.25], ["Cu", "8i", 0.3522, 0, 0], ["Cu", "8j", 0.2722, 0.5, 0]], "relaxed_in": "r²SCAN", "starting_structure": "a calculated one from the Alexandria database"}, "values": {"unscreened_plasma_energy_of_free_electrons_eV": 4.31, "least_unscreened_plasma_energy_over_polarisations_eV": 4.2, "polarisation_of_plasmon_and_onset": "none, as they are those of the mean ε", "lowest_plasmon_eV": 8.12, "interband_onset_eV": null, "reflectance_percent": {"450 nm": 56, "550 nm": 57, "633 nm": 59, "650 nm": 60}, "permittivity_at_633_nm": {"ε1": -5.9, "ε2": 18}, "interband_ε2": {"0.5 eV": 95, "0.75 eV": 57, "1 eV": 33, "1.25 eV": 26, "1.5 eV": 22, "2 eV": 17, "3 eV": 12, "5 eV": 5.9}, "plasmonic_quality_−ε1/ε2_at_633_nm": 0.33, "colour_CIELAB": {"L*": 80, "a*": 1, "b*": 2, "C*": 2}, "sunlight_absorbed_by_an_opaque_piece_percent": 35, "daylight_through_a_10_nm_film_percent": 26, "width_of_hyperbolic_range_eV": 0.0, "absorption_of_a_small_sphere_in_water_um2_per_um3": {"400 to 700 nm": 18, "700 to 1350 nm": 5.2}, "mean_interband_ε2_from_800_to_2500_nm": 42}, "ground_state": {"method": "r²SCAN", "program": "dft", "energy_above_hull_meV_per_atom": 29, "magnetic_order": "none"}, "notes_on_the_results": {"notes": ["The free electrons' plasma energy is 4.31 eV (4.2 across c and 4.5 along c). With the transitions between bands, the lowest plasmon lies at 8.12 eV, where the mean ε₁ rises through zero and ε₂, with the free electrons' part, is 1.9.", "The mean ε₂ of the transitions between bands is already over 1 at 0.3 eV, the lowest energy that is looked at, so no onset is given. A clear window, in which it stays under 1 just above the plasmon, is looked for only where the plasmon lies under 5 eV.", "At 633 nm, depending on the polarisation, it reflects 60% across c and 58% along c, a contrast of 2 points.", "The absorption of a small sphere of it in water has no strong, clear peak between 0.5 and 5 eV, but rises to 88 μm² per μm³ by 5 eV. The sphere's plasmon needs ε₁ near −3.5 and a small ε₂."]}, "run_times": {"this_property": ["r²SCAN single point with independent-particle optics (13 atoms, 360 k-points, 195 bands, k·p interpolation between the k-points): 5.6 min on 4 vCPUs (Intel Xeon)."]}}